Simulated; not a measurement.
{"what": "Modifying a surface, as before an etch: added Br, on bare Al(100)", "coverage": "16 Br atoms in the cell, which is 12.6 per nm², or 1 for each (1×1) cell of the unreconstructed face", "series": "The coverage changes, through 1, 4, 8, 12, 16 and 24 in the cell.", "method": "Plane-wave PAW DFT in our DFT code, with a smooth cutoff centred on 570 eV, a Γ-centred 3×3 mesh, a dipole correction, and Gaussian smearing of 0.2 eV, extrapolated to zero. Slabs and gases were relaxed in r²SCAN+rVV10. RPBE and rev-vdW-DF2 are single points on the r²SCAN+rVV10 structures and lattice, and of those only rev-vdW-DF2 has dispersion. The cell keeps the untreated lattice, so a modified layer can be strained. Energies have no zero-point, thermal or spin–orbit terms, and none is a barrier. Each slab's energy had a search for lower electronic states, spin-polarised ones included. Each gas is the lowest of a few shapes, in each functional's own lowest spin, which needn't be the measured ground state.", "starting_surface": "Al₈₀, over 127.3 Å². The slab was cut from the bulk crystal, with 5 atomic layers. The lowest 2 are held at the bulk's places.", "search": "Basin hopping with short anneals, on the learned potentials PET-MAD-XS and PET-MAD-S (1.6), which have no spin, tried 31,514 structures, with the added atoms on the surface, in its bonds and beneath it. From the lowest, 200 more were tried on another learned potential. The lowest structures at a lower coverage (repeated at other sites), at a neighbouring coverage (after a further search) and with other added elements were also tried here, first on a learned potential. The structure shown was missed by this coverage's own search, and made from the lowest with another element in the added one's place. The surface's own atoms could move, but none was added or lost. A structure didn't count if a molecule had come off, if two like added atoms had bonded, if one lay among the held atoms, or if it stood over 6 Å above the starting top. DFT calculated 21 of them and relaxed 14, with PET-MAD-S choosing the optimiser's steps. DFT ranked them without spin, apart from the few that had a search for lower states. The lowest in this cell needn't be the real surface's form, nor one that it can reach.", "known_errors": "This kind's check against measurements passed for structures, and missed for energies and levels. In r²SCAN+rVV10, 25 bond lengths of adatoms on metals, Si and Ge were off by a mean 1.3% (0.03 Å), and the commonest site was right in all 30 layers, though for I on Ni(100) the lowest structure was a rebuilt one, and not the measured overlayer. It overbound H, O, Cl and I on metals by a mean 12% of the bond to the free atom (0.41 eV in 14 cases, against a mark of 8%), and by 28% in the four with a halogen. On those 14, rev-vdW-DF2 erred by 12% and RPBE by 5%. They take the lowest calculated coverage, which can be below the measured one. In r²SCAN+rVV10, eight changes of a work function, ionisation energy or electron affinity were off by a mean 38% (0.51 eV, against a mark of 25%), and 11 of 12 measured signs were right. The largest error was 87% (2.6 eV), for O on diamond, where the search found a rebuilt layer that the real surface needn't have. Against nine measured enthalpies of reactions among main-group gases, the bare electronic energies were off by a mean 2% (0.16 eV) in r²SCAN+rVV10, 8% in RPBE, 5% in rev-vdW-DF2 and 2% in HSE06. Against four of tungsten's fluorides, which also lack spin–orbit coupling, r²SCAN+rVV10 overbound by a mean 7% (0.9 eV). Removal energies haven't been checked against measurements, and aren't etch rates. They can jump by several eV between coverages, with how well the hole heals. Of about 1,600 whose remaining atoms another calculation also reached, a fifth were over 10% lower with the rest in its lowest known form. RPBE's removal energies can be far below the others'. In one test each on Si, TiN and HfO₂, relaxing the slabs in RPBE at its own volume raised them by 1, 5 and 19% (up to 0.65 eV), which closed under a fifth of that difference. A second search, twice as hard and from another seed, ended over 0.05 eV a cell above or below the first in 3 of 78 plain overlayers, and in 33 of 76 rebuilt layers. Those 33 differed by a median 3% of the mean reaction energy (0.04 eV), and four by over 10%. On the same structures and one k-point, VASP differed from our DFT code by a mean 0.7% in both 173 reaction energies (0.01 eV) and 100 removal energies (0.03 eV). Lower structures can still have been missed. A rebuilt layer's shift of levels depends on the structure that its search ended in, which all the methods share. In 76 such layers a second search moved it by a mean 22% (0.24 eV) in r²SCAN+rVV10, and by up to 2 eV, with a change of sign. It moved 78 plain overlayers' shifts by a mean 4%, and seven of those by 0.05 to 0.5 eV.", "lowest_structure_in_r²SCAN+rVV10": "Back bonds broken in the cell: 40. Added atoms that lie beneath a neighbour: 4. Atoms other than H, N, O, S and halogens that lie over 1.2 Å from the starting places that they best match: 6 Al (up to 4.9 Å; 6 lifted by over 1.5 Å, and at most 3.9). New bonds among the surface's own atoms: 6 Al–Al.", "reaction_energies_eV (negative is downhill)": [{"reaction": "1/2 Br₂(g) → Br(surface)", "mean_from_the_starting_surface": {"r²SCAN+rVV10": -1.95, "RPBE": -1.4, "rev-vdW-DF2": -1.78}, "methods_on_its_sign": "they agree", "mean_from_12_to_16_in_the_cell": {"r²SCAN+rVV10": -1.84, "RPBE": -1.09, "rev-vdW-DF2": -1.66}}, {"reaction": "Br(g) → Br(surface)", "mean_from_the_starting_surface": {"r²SCAN+rVV10": -3.12, "RPBE": -2.52, "rev-vdW-DF2": -3.02}, "methods_on_its_sign": "they agree"}, {"reaction": "HBr(g) → Br(surface) + 1/2 H₂(g)", "mean_from_the_starting_surface": {"r²SCAN+rVV10": -1.42, "RPBE": -0.93, "rev-vdW-DF2": -1.34}, "methods_on_its_sign": "they agree"}], "taking_off_an_atom": {"about": "The energy to take one atom of the surface into the gas, alone or with ligands from within 5 Å. PET-MAD-S ranked up to 12 unlike atoms that have enough within that reach, mostly with only their own and the nearest others, and DFT relaxed what the easiest of those left behind. That had no further search, so each value is an upper bound on its reaction's energy in this cell. A lone atom was taken from a modified site. Bonds and moves are net changes, since a like atom can drop into the hole. Only these products were tried.", "from_this_surface": [{"leaves_as": "AlBr₃(g)", "its_unpaired_electrons_in_r²SCAN+rVV10": 0, "energy_eV": {"r²SCAN+rVV10": 0.87, "RPBE": -1.11, "rev-vdW-DF2": 0.7}, "methods_on_the_sign": "they disagree, though the two with dispersion agree", "bonds_cut": {"Al–Br": 1}, "its_ligands": "It had 3 of its 3 ligands already.", "atoms_tried": 9, "largest_move_of_the_rest_Å": 2.06}, {"leaves_as": "AlBr(g)", "its_unpaired_electrons_in_r²SCAN+rVV10": 0, "energy_eV": {"r²SCAN+rVV10": 1.85, "RPBE": 0.37, "rev-vdW-DF2": 1.29}, "methods_on_the_sign": "they agree", "bonds_cut": {"Al–Al": 4, "Al–Br": 2}, "net_bonds_gained_by_the_rest": {"Al–Br": 2}, "its_ligands": "It had 1 of its 1 ligand, but by the net change it left 1 of those behind, and took 1 from other atoms.", "atoms_tried": 9, "largest_move_of_the_rest_Å": 1.94}], "from_the_starting_surface": [{"leaves_as": "Al(g)", "its_unpaired_electrons_in_r²SCAN+rVV10": 1, "energy_eV": {"r²SCAN+rVV10": 4.15, "RPBE": 3.53, "rev-vdW-DF2": 3.69}, "methods_on_the_sign": "they agree", "bonds_cut": {"Al–Al": 8}, "atoms_tried": 1, "largest_move_of_the_rest_Å": 0.09}]}, "the_modified_layer": {"about": "All in r²SCAN+rVV10, as means over each group. For the surface's own atoms, two numbers are the values before and after the modification. Bonds are judged by distance. A back bond joins two of the starting surface's atoms, other than H and terminal groups, and counts as broken once it's 25% longer or another atom has gone into it. ICOHP (more negative for a stronger covalent bond, and not a bond energy) and the bond order ICOBI come from our DFT code's own, still provisional projection, and compare only between bonds of the same elements. Bader's charges are left out where their basins are in doubt. Löwdin's depend on the projection, and show only trends.", "added_atoms": [{"atoms": "10 Br, bonded to 1 Al", "height_over_those_Å": 0.54, "Bader_charge_e": -0.79, "Löwdin_charge_e": -0.21, "Br–Al": {"length_Å": 2.256, "range_Å": [2.22, 2.3], "ICOHP_eV": -6.51, "ICOBI": 0.91}}, {"atoms": "4 Br, bonded to 2 Al, with at least one of those over 0.6 Å above it", "height_over_those_Å": -0.03, "Bader_charge_e": -0.84, "Löwdin_charge_e": -0.07, "Br–Al": {"length_Å": 2.469, "range_Å": [2.38, 2.61], "ICOHP_eV": -4.26, "ICOBI": 0.57}}, {"atoms": "2 Br, bonded to 2 Al", "height_over_those_Å": 1.18, "Bader_charge_e": -0.82, "Löwdin_charge_e": 0.01, "Br–Al": {"length_Å": 2.409, "ICOHP_eV": -4.76, "ICOBI": 0.65}}], "lowest_and_highest_added_atom_over_the_starting_top_Å": [1.63, 5.78], "mean_distance_to_the_nearest_like_added_atom_Å": {"Br": 3.54}, "the_surface's_atoms": [{"atoms": "4 Al, bonded to 1 Br of the added atoms", "rise_Å": -0.11, "Bader_charge_e": [0.0, 0.38], "change_of_Löwdin_charge_e": 0.13, "back_bonds_an_atom": {"before": 8.0, "kept": 6.2, "broken": 1.8, "new": {"Al": 0.2}}, "kept_back_bonds": {"to": "Al", "length_Å": [2.845, 2.79], "ICOHP_eV": [-1.92, -2.18], "ICOBI": [0.301, 0.344]}}, {"atoms": "2 lifted Al, bonded to 1 Br of the added atoms", "rise_Å": 1.57, "Bader_charge_e": [0.0, null], "change_of_Löwdin_charge_e": 0.17, "back_bonds_an_atom": {"before": 8.0, "kept": 1.0, "broken": 7.0, "new": {"Al": 3.0}}, "kept_back_bonds": {"to": "Al", "length_Å": [2.82, 2.666], "ICOHP_eV": [-2.58, -3.0], "ICOBI": [0.39, 0.5]}}, {"atoms": "4 lifted Al, bonded to 4 Br of the added atoms", "rise_Å": 3.77, "Bader_charge_e": [0.0, 2.37], "change_of_Löwdin_charge_e": 0.64, "back_bonds_an_atom": {"before": 8.0, "kept": 0.0, "broken": 8.0}}], "broken_back_bonds_in_the_cell": 40}, "levels_eV": {"work_function_before_and_after": {"r²SCAN+rVV10": [4.42, 5.47], "RPBE": [4.24, 5.26], "rev-vdW-DF2": [4.44, 5.49]}, "its_change": {"r²SCAN+rVV10": 1.05, "RPBE": 1.02, "rev-vdW-DF2": 1.05}}, "other_structures": {"others_that_r²SCAN+rVV10_relaxed_to_within_0.01_to_0.2_eV_a_cell": 0, "some_with_other_sites_or_bonds (which needn't be the next lowest)": [{"r²SCAN+rVV10_energy_above_this_one_eV_a_cell": 0.3, "added_atoms": "6 Br bonded to 1 Al; 4 Br bonded to 2 Al; 4 Br bonded to 2 Al, with at least one of those over 0.6 Å above it; 2 Br bonded to 1 Al, with at least one of those over 0.6 Å above it. Broken bonds of the surface's own: 30."}]}, "structure": {"about": "Relaxed in r²SCAN+rVV10, in Cartesian Å, and without its 48 deepest atoms.", "cell": [[11.281, 0.0, 0.0], [0.0, 11.281, 0.0], [0.0, 0.0, 27.0]], "added": ["Br 8.02 8.42 15.84", "Br 0.13 2.21 15.77", "Br 7.83 1.03 15.57", "Br 11.07 6.50 15.40", "Br 5.81 6.20 13.96", "Br 2.64 4.41 13.93", "Br 2.82 0.48 13.91", "Br 10.76 10.28 13.63", "Br 2.64 8.12 13.42", "Br 8.84 4.12 13.41", "Br 5.68 9.95 13.25", "Br 5.44 2.74 13.21", "Br 8.48 7.98 11.94", "Br 0.22 2.35 11.94", "Br 8.26 0.71 11.83", "Br 0.16 5.98 11.68"], "others": ["Al 0.47 1.00 13.94", "Al 7.06 8.25 13.84", "Al 1.35 6.28 13.82", "Al 7.63 2.22 13.69", "Al 5.57 5.44 11.68", "Al 2.93 11.16 11.58", "Al 4.19 7.07 10.05", "Al 7.03 7.02 10.00", "Al 4.28 1.46 9.98", "Al 1.41 1.35 9.95", "Al 1.43 9.81 9.93", "Al 1.44 7.10 9.93", "Al 4.33 9.79 9.93", "Al 4.14 4.20 9.91", "Al 7.04 4.22 9.89", "Al 7.03 1.50 9.89", "Al 8.46 8.46 8.05", "Al 11.25 11.24 8.05", "Al 8.49 5.63 8.04", "Al 11.23 8.46 8.04", "Al 0.00 2.82 8.04", "Al 5.66 11.26 8.03", "Al 5.67 8.46 8.02", "Al 2.79 5.63 8.02", "Al 8.46 0.02 8.02", "Al 8.52 2.85 8.02", "Al 2.79 2.83 8.01", "Al 0.01 5.65 8.00", "Al 5.59 5.64 7.95", "Al 2.87 11.26 7.95", "Al 2.87 8.47 7.90", "Al 5.59 2.85 7.89"]}, "run_times": ["r²SCAN+rVV10 relaxation of the starting surface in our DFT code, with other functionals' single points (80 atoms): 483 s on 16 vCPUs (AMD EPYC).", "r²SCAN+rVV10 relaxations of a gas in our DFT code, with other functionals' single points, 7 runs (1 to 4 atoms): 29 to 1,029 s each on 8 vCPUs (AMD EPYC, AMD EPYC 9755).", "relaxations with the treatment undone, on the learned potential PET-MAD-S (1.6): 36 s on 32 vCPUs (AMD EPYC 9755).", "r²SCAN+rVV10 relaxations of the surfaces that products leave behind, in our DFT code, with other functionals' single points, 2 runs (79 to 94 atoms): 446 to 1,256 s each on 32 vCPUs (Intel Xeon).", "basin hopping on the learned potentials PET-MAD-XS and PET-MAD-S (1.6), 3 runs (96 atoms): 692 to 4,344 s each on 16 vCPUs (AMD EPYC, Intel Xeon).", "random changes to structures, with no calculation: 6 s on 4 vCPUs (AMD EPYC).", "relaxations with a learned potential, and not DFT, 6 runs (96 atoms): 1 to 10 s each on one shared H100.", "r²SCAN+rVV10 relaxations of a coverage's candidates in our DFT code, with other functionals' single points, 2 runs (96 atoms): 373 to 2,189 s each on 32 vCPUs (AMD EPYC)."]}